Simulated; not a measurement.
{"step": "TiI4* + SiH3* → TiI3* + SiH3I*", "face": "TiSi(210)", "about": "Part of a network of reactions for the thermal atomic layer deposition of TiSi on itself. The slab was cut from the crystal at rev-vdW-DF2's lattice (a = 6.520, b = 3.632, c = 4.994 Å), and is 8.2 Å thick, with its lowest 56% of atoms held and Si outermost. In rev-vdW-DF2 it had the lowest surface energy of 38 endings of 9 low-index faces that aren't polar, each in its smallest cell, at chemical potentials midway between those of the film's equilibria with its two neighbouring solids. In rev-vdW-DF2's tests of this slab with Cl, CO and an adatom, a finer k-mesh than the energies' moved an energy of adsorption by up to 0.005 eV (0.3%), a wider cell (where the site was the same) by 0.006 eV (0.4%), and more held layers by 0.03 eV (1.6%), where the percentages are of those energies' mean size.", "method": "Plane-wave PAW DFT in our DFT code. rev-vdW-DF2 made the structures and vibrations, from starts that learned potentials proposed, and r²SCAN+rVV10, optB88-vdW and RPBE are single points on those structures. optB88-vdW is close kin to rev-vdW-DF2, so their agreement shows little, and RPBE has no dispersion, so it binds large fragments too weakly. A star marks what is adsorbed. Each fragment is alone in its cell on a clean face, where a film that grows is crowded and rough. Energies are electronic, with no zero-point energy unless they say so. The slab is Ti32Si32, with its lowest 36 atoms held, in a cell of 0.97 nm² by 25 Å, with a dipole correction. Its k-mesh is 2×2 shifted for structures and 3×3 shifted for energies, which are extrapolated from a Gaussian smearing of 0.2 eV. Each energy had a search for lower electronic states. rev-vdW-DF2's also tested for a magnet, and the other methods have spin only where it found one. Wavenumbers are with the slab held still, so by the reduced mass the stretch of a bond to one of its atoms is too low, by up to about half where that atom is much the lighter. Reactants and products are each at their lowest found, and apart, from runs that aren't among those timed here. For a metal complex that any cycle doses, a whole silane, H2, O2, O3 and N2O, that is only among the forms in which it lands from the gas. Atoms count as bonded within 1.22 times the sum of their covalent radii plus 0.1 Å, and hollows of different stacking aren't told apart.", "search": "The learned potential PET-MAD began 18 scans and 40 guesses with the bonds half made, and refined the lowest, which it also tried at 24 other places. Another learned potential climbed from 32 copies of the lowest tops. DFT tried 4 of the lowest paths, and a lower one may exist. Moves between sites and conformers are taken to be faster than the step. One calculator jumped between all these structures, which is the likely cause of any warning on its trajectory's energy.", "known_errors": ["Against 15 barriers of small molecules on Ru, Rh, Ir and NiAl, derived from measurements (three are those of functionals that match molecular beams, one of them RPBE), the mean absolute error was 0.41 eV (46% of the mean size) in rev-vdW-DF2, 0.50 (55%) in r²SCAN+rVV10, 0.35 (39%) in optB88-vdW and 0.16 (18%) in RPBE. On average rev-vdW-DF2 put the 7 from the gas 0.56 eV (77%) too low, the 5 splittings on the surface 0.29 eV (31%) too low and the 3 recombinations 0.28 eV (22%) too high. In rev-vdW-DF2, 29 differences between them of over 0.2 eV (0.87 on average) were 58% off, and 86% had the right sign. So rev-vdW-DF2 missed our pass mark (0.2 eV and 25%, with differences under 50% off and 85% right in sign). RPBE met it. Trends between faces are barely tested. No measured case had a halogen, a precursor or a large ligand, or was on Mo or a silicide.", "In all 26 whole reactions that were checked against tabulated enthalpies (of metal halides, carbonyls and RuO₄), all four methods put the way from the gaseous precursor to the film too far uphill, by a mean 1.6 to 1.9 eV a molecule (47% to 57% of the mean size). Their spread doesn't show this error, and how it's shared among the steps is unknown.", "A random 162 steps were searched again on PET-MAD alone, about three times as hard and from another seed. In rev-vdW-DF2 its top was over 0.1 eV lower (about 14% of a typical barrier) in 24, and that much higher in 11. Only 10 of the lower ones were converged saddles that lead to the products, and those were at most 0.5 eV lower.", "As a test of the program alone, VASP made r²SCAN+rVV10 single points on the same structures for 1099 steps of smaller fragments without spin. Its barriers differed from our DFT code's by a mean 0.004 eV (0.6% of their mean size), and by at most 0.03."], "outcome": "The top is a saddle that was converged on DFT's forces, with a negative curvature along its mode. DFT relaxations from its two sides gave the structures before and after it. Those could stop at 0.05 eV/Å, so either may be a shelf and no true minimum.", "top_above_the_reactants_eV": {"rev-vdW-DF2": 0.41, "r²SCAN+rVV10": 0.49, "optB88-vdW": 0.37, "RPBE": 0.57, "range": "0.20 eV, 43% of their mean size (0.12 eV without RPBE)"}, "reaction_energy_eV": {"rev-vdW-DF2": -0.06, "r²SCAN+rVV10": -0.15, "optB88-vdW": -0.08, "RPBE": -0.28, "range": "0.22 eV, 154% of their mean size (0.09 eV without RPBE)", "signs": "agree"}, "rates": {"about": "By transition-state theory, at kT/h over the highest in free energy of the top and the two sides, with no tunnelling, diffusion or count of equivalent paths. Where two fragments meet, a constant is per site, and is to be multiplied by both coverages. The adsorbate's atoms vibrate harmonically on a rigid slab, with imaginary modes and those under 50 cm⁻¹ raised to that, which understates the entropy of what is loosely bound.", "°C": [200, 300, 400], "forward": {"rev-vdW-DF2_zero_point_change_to_the_top_eV": 0.01, "rev-vdW-DF2_prefactor_over_the_top_at_300_°C_per_s": "6.5e+12", "log10_rate_constant_per_s": {"rev-vdW-DF2": [8.4, 9.2, 9.8], "r²SCAN+rVV10": [7.5, 8.5, 9.1], "optB88-vdW": [8.8, 9.5, 10.0], "RPBE": [6.7, 7.8, 8.5], "range": [2.1, 1.7, 1.5], "range_without_RPBE": [1.3, 1.0, 0.9]}}, "backward": {"rev-vdW-DF2_zero_point_change_to_the_top_eV": 0.0, "rev-vdW-DF2_prefactor_over_the_top_at_300_°C_per_s": "4.1e+12", "log10_rate_constant_per_s": {"rev-vdW-DF2": [7.6, 8.5, 9.1], "r²SCAN+rVV10": [5.7, 7.0, 7.8], "optB88-vdW": [7.8, 8.7, 9.3], "RPBE": [3.4, 5.1, 6.2], "range": [4.4, 3.6, 3.1], "range_without_RPBE": [2.1, 1.7, 1.5]}}}, "in_rev-vdW-DF2": {"apart": {"TiI4*": "Ti to 2 Si and 3 Ti; I to 1 Ti (×3); I to 1 Si and 2 Ti", "SiH3*": "Si to 1 Si and 2 Ti; H to 1 Ti (×2)", "TiI3*": "Ti to 2 Si and 3 Ti; I to 1 Ti (×2); I to 2 Ti", "SiH3I*": "Si to 1 Si and 2 Ti; H to 1 Ti (×2); I to 1 Ti"}, "along_the_path": {"before": {"eV_against_the_top_on_the_structures_mesh": -0.04, "parting_Ti1–I4_Å": 2.83, "forming_I4–Si6_Å": 3.79, "bonded": "Ti to 2 Si and 3 Ti; I to 1 Ti (×3); I to 1 Si and 2 Ti; Si to 1 Si and 2 Ti; H to 1 Ti"}, "top": {"eV_against_the_top_on_the_structures_mesh": 0.0, "parting_Ti1–I4_Å": 3.19, "forming_I4–Si6_Å": 3.49, "bonded": "Ti to 2 Si and 3 Ti; I to 1 Ti (×2); I to 1 Si and 2 Ti; I to 2 Ti; Si to 1 Si and 2 Ti; H to 1 Ti"}, "after": {"eV_against_the_top_on_the_structures_mesh": -0.21, "parting_Ti1–I4_Å": 4.51, "forming_I4–Si6_Å": 2.93, "bonded": "Ti to 2 Si and 3 Ti; I to 1 Ti (×2); I to 2 Ti; I to 1 Si and 2 Ti; Si to 2 Ti; H to 1 Ti"}}, "at_the_top": {"bonds_to_the_slab_Å": {"Ti1–Si(s)": [2.47, 2.78], "Ti1–Ti(s)": [3.05, 3.24, 3.37], "I2–Ti(s)": [2.83], "I3–Ti(s)": [2.98, 3.19], "I3–Si(s)": [3.04], "I4–Ti(s)": [2.87, 3.3], "I5–Ti(s)": [2.9], "Si6–Ti(s)": [2.7, 2.71], "Si6–Si(s)": [2.84], "H9–Ti(s)": [1.89]}, "own_bonds_Å": {"Ti1–I2": 2.74, "Ti1–I3": 2.96, "Ti1–I4": 3.19, "Ti1–I5": 2.71, "Si6–H7": 1.51, "Si6–H8": 1.5, "Si6–H9": 1.57}, "bader_charge_e": -1.09, "bader_charges_e": {"Ti1": 1.27, "I2": -0.51, "I3": -0.48, "I4": -0.45, "I5": -0.5, "Si6": 1.52, "H7": -0.64, "H8": -0.64, "H9": -0.65}, "work_function_eV": {"clean": 4.59, "with_it": 4.67}, "d_band_centre_of_the_bonded_atoms_when_clean_eV": 1.04, "largest_move_of_a_slab_atom_Å": 0.24, "wavenumbers_cm-1": "37i 37 41 49 56 59 70 74 76 82 87 98 111 127 183 241 247 262 375 451 575 732 920 1258 1683 2060 2067", "structure_Å": "Ti1 0.00 0.00 1.56; I2 -0.80 2.43 2.55; I3 -2.78 -0.87 2.08; I4 2.83 1.40 2.06; I5 1.42 -2.09 2.54; Si6 5.61 3.47 1.65; H7 6.69 3.26 2.67; H8 4.42 3.95 2.43; H9 6.10 4.85 1.06; Si(s) -0.18 0.19 -0.90; Ti(s) 2.11 1.30 -0.72; Ti(s) -0.74 2.57 -0.28; Ti(s) 1.51 -1.85 -0.35; Si(s) -1.02 -1.93 -0.17; Ti(s) -2.75 0.12 -0.74; Ti(s) -3.39 -2.90 -0.32; Ti(s) 5.21 1.55 -0.22; Ti(s) 5.93 4.57 -0.80; Si(s) 7.60 2.47 -0.11"}}, "run_times": ["a search for a fragment's poses with the learned potential PET-MAD (69 atoms): 867 s on 16 vCPUs (Intel Xeon).", "a search for a step's saddles with the learned potential PET-MAD (73 atoms): 1,201 s on 16 vCPUs (Intel Xeon).", "rev-vdW-DF2 search for a saddle and its ends in our DFT code, with the learned potential PET-MAD choosing the steps, 2 runs (73 atoms): 275 to 1,244 s each on 16 vCPUs (AMD EPYC, Intel Xeon).", "rev-vdW-DF2 relaxation of a slab in our DFT code (64 atoms): 52 s on 16 vCPUs (Intel Xeon).", "rev-vdW-DF2 single point on a slab in our DFT code, with a search for lower electronic states, 3 runs (64 to 73 atoms): 60 to 227 s each on 16 vCPUs (AMD EPYC, Intel Xeon).", "r²SCAN+rVV10 single point on a slab in our DFT code, with a search for lower electronic states, 2 runs (64 to 73 atoms): 162 to 346 s each on 16 vCPUs (Intel Xeon).", "optB88-vdW single point on a slab in our DFT code, with a search for lower electronic states, 2 runs (64 to 73 atoms): 58 to 72 s each on 16 vCPUs (Intel Xeon).", "RPBE single point on a slab in our DFT code, with a search for lower electronic states, 2 runs (64 to 73 atoms): 32 to 37 s each on 16 vCPUs (Intel Xeon).", "searches for saddles and their ends with a learned potential, and not DFT (73 atoms): 18 s on one shared H100.", "rev-vdW-DF2 force constants of an adsorbate by finite differences in our DFT code, 2 runs (73 atoms): 151 to 446 s each on 16 vCPUs (AMD EPYC)."]}